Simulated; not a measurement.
{"title": "Diffusion of Cd through Ti₂N, by Ti vacancies", "series": ["Cd in conducting nitrides, on a metal's site", "Guests in Ti₂N, on the Ti site"], "method": "Plane-wave PAW DFT in our DFT code, in a neutral periodic cell of the ideal crystal, of fixed size, at 0 K, with no zero-point energy or spin–orbit coupling. The learned potential PET-MAD-S 1.6 proposed starting structures, and gives none of the values. r²SCAN relaxed them with quicker settings: a 2×2×2 k-mesh, a smearing of 0.2 eV, coarser grids, larger cores for a host's late metals, and plane waves that fade out around 390 eV. r²SCAN's energies are single points at those structures, on a 6×6×6 mesh (interpolated from a coarser one) with that cutoff at 510 eV and a search for lower electronic and magnetic states, and are extrapolated from a smearing of 0.1 eV to none. PBEsol, RPBE and optB86b-vdW gave single points on the coarse mesh, with spin only where r²SCAN has moments and with those structures stretched to each one's own lattice, and take r²SCAN's correction for the mesh.", "search": "The potential found 28 forms and tried 109 paths between them. r²SCAN then made 18 relaxations, screened the saddles that could matter by single points, and made 14 climbing-image elastic bands, from bent starts. No saddle's vibrations were calculated. The search allows one vacancy, within 5.2 Å of the guest, and at most one host atom on a wrong site, so it leaves out clusters of vacancies. This is diffusion through the perfect lattice, while in a real film grain boundaries are often much faster.", "definitions": "The migration barrier is the highest saddle of the lowest path found on which the guest can travel without end, over the defect's lowest form. The pair has to travel as a whole, so the vacancy must also get round the guest, or leave it and come back. A binding energy is positive where the two attract. The activation energies are the highest saddle over the lone guest on its site, with and without the cost of making the vacancy, and hold at low temperature while few guests are paired. But where a vacancy costs less than the binding energy, most guests on these sites are paired in equilibrium, so the one with equilibrium vacancies counts from the pair, and equals the migration barrier. Clusters aren't allowed for. A guest that prefers another sort of site has to pay that difference too. A removed host atom goes to a reservoir at either of two limits. Each is where the host meets that pure element (hexagonal close-packed Ti; N₂ gas) or, if that comes first, where the other element's vacancies cost nothing. Each method has its own limits, which are named as in r²SCAN. These are outer bounds, which ignore antisites, the host's other compounds and any that the guest would form. A relaxation volume is by how much the defect would swell the crystal at a fixed shape (which the bulk modulus also assumes), and directions are on the conventional cell's three axes.", "known_errors": "Against measurements, the main method's activation energies with equilibrium vacancies, taken at a pure element's chemical potential or midway between the two and not at these records' narrower limits, were 51% off on average (2.25 eV, and at worst 101% too high, for Mo in MoSi₂) for 10 cases in TiC, ZrC, NbC, NiAl, MoSi₂, TiSi₂, CoSi₂ and TiN, and 9 were too high. That misses our mark for the values. The other functionals erred alike. The cell's size and the search's limits explain a part. The rest, which wasn't tested, is probably that real samples are off stoichiometry, and diffuse by clusters of defects or along boundaries. So diffusion in a real film may be many decades faster. The barrier wasn't checked apart from the other terms. In tests, a final mesh 1.6 times as dense moved 9 barriers by 0.01 eV on average (0.4% of their size, and 0.03 eV at most), and 21 vacancies' formation energies by 0.03 eV on average (1.4% of their size, and 0.13 eV at most). Cells of twice the size moved 14 barriers by 0.09 eV on average (3.0% of their size, and 0.39 eV at most), and 12 vacancies' formation energies by 0.07 eV on average (2.3% of their size, and 0.29 eV at most). VASP in our DFT code's place moved 7 barriers by 0.01 eV on average (0.3% of their size, and 0.02 eV at most), and 4 vacancies' formation energies by 0.01 eV on average (0.3% of their size, and 0.02 eV at most). The search can miss a lower path or form. Of 53 routes that a test searched again, twice as hard and with other potentials, 4 ended with a saddle or a resting form over 0.1 eV lower, and 2 with one that much higher, by up to 23% of the barrier. Binding energies are less sure in proportion. The denser mesh moved 7 of them by 0.03 eV on average (9% of their size, and 0.06 eV at most), and the larger cells moved 10 by 0.04 eV (10%, and 0.14 eV at most).", "doubts": ["Some of these results are doubtful; see the notes after them."], "host": {"name": "Ti₂N", "structure": "anti-rutile", "space_group": "P4_2/mnm (136)", "r²SCAN lattice constants, Å": [4.935, 4.935, 3.023], "r²SCAN bulk modulus, GPa": 217, "supercell": "96 sites, at least 11.57 Å from their images", "formation energy, eV per atom": {"r²SCAN": -1.47, "PBEsol": -1.47, "RPBE": -1.18, "optB86b-vdW": -1.45}, "r²SCAN chemical potentials, in eV from the pure elements'": {"Ti-rich": {"Ti": 0.0, "N": -4.4}, "N-rich": {"Ti": -2.2, "N": 0.0}}}, "values": {"migration barrier, eV": {"r²SCAN": 2.42, "PBEsol": 2.55, "RPBE": 2.32, "optB86b-vdW": 2.46}, "vacancy's formation energy, eV": {"against pure Ti": {"r²SCAN": 3.86, "PBEsol": 4.1, "RPBE": 3.46, "optB86b-vdW": 3.94}, "Ti-rich": {"r²SCAN": 3.86, "PBEsol": 4.1, "RPBE": 3.46, "optB86b-vdW": 3.94}, "N-rich": {"r²SCAN": 1.66, "PBEsol": 1.89, "RPBE": 1.69, "optB86b-vdW": 1.76}}, "activation energy with equilibrium vacancies, eV": {"Ti-rich": {"r²SCAN": 5.2, "PBEsol": 5.5, "RPBE": 4.72, "optB86b-vdW": 5.19}, "N-rich": {"r²SCAN": 3.0, "PBEsol": 3.29, "RPBE": 2.95, "optB86b-vdW": 3.02}}, "binding energy of the lowest pair, eV": {"r²SCAN": 1.08, "PBEsol": 1.15, "RPBE": 1.06, "optB86b-vdW": 1.21}, "activation energy at a fixed concentration of vacancies, eV": {"r²SCAN": 1.34, "PBEsol": 1.4, "RPBE": 1.26, "optB86b-vdW": 1.25}, "the path's highest hop that moves the guest": {"in which": "the guest moves 1.82 Å", "its top over the lowest pair, eV": {"r²SCAN": 0.78, "PBEsol": 0.88, "RPBE": 0.75, "optB86b-vdW": 0.88}}, "directions": "That barrier is for travel along [0 0 1] or any equivalent. A vacancy that goes further than 5.2 Å from the guest wasn't tried, and might open more directions at that barrier.", "migration barrier in all three dimensions (an upper bound), eV": {"r²SCAN": 2.56, "PBEsol": 2.55, "RPBE": 2.41, "optB86b-vdW": 2.46}, "agreement": "r²SCAN, PBEsol, RPBE and optB86b-vdW put the migration barrier from 2.32 to 2.55 eV, a spread of 10% of r²SCAN's value."}, "rates": {"about": "Each is log₁₀ of a rate in s⁻¹, as ν exp(−E/kT) with that functional's energy. ν is 4.6 THz, the frequency in a sine-shaped well of the limiting hop's r²SCAN height, length and mass. That leaves out the entropy and the number of equivalent hops, which can add two or more decades, and an error of 0.1 eV is 0.75 decades at 400 °C.", "one pair's passages over the highest saddle": {"100 °C": {"r²SCAN": -20.0, "PBEsol": -21.7, "RPBE": -18.6, "optB86b-vdW": -20.5}, "400 °C": {"r²SCAN": -5.4, "PBEsol": -6.4, "RPBE": -4.7, "optB86b-vdW": -5.7}, "800 °C": {"r²SCAN": 1.3, "PBEsol": 0.7, "RPBE": 1.8, "optB86b-vdW": 1.1}}}, "the lowest form, in r²SCAN": {"form": "The guest is on a site of Ti, 0.59 Å from its centre. Empty or shared sites: N (1.6 Å from the guest), Ti (2.4 Å from the guest). An atom of N (3.7 Å from the guest) lies off the sites, 1.93 Å from an atom of Ti.", "guest's nearest atoms' distances, Å": {"N": [2.45, 2.62], "Ti": [2.73, 2.87, 2.96, 2.97, 3.03, 3.09, 3.18]}, "guest's moment, μB": 0.0, "relaxation volume, Å³": 2.0, "atoms around the guest (x y z from it, Å)": "N 1.22 1.58 -1.43; N 1.23 1.60 1.68; Ti -0.30 -2.01 1.81; Ti -2.48 0.00 -1.45; Ti -2.47 -0.02 1.62; Ti 0.15 0.53 -2.91; Ti 2.68 0.13 -1.41; Ti 2.62 0.10 1.62; Ti 0.16 0.58 3.13; Ti 2.15 -2.38 0.07; N -1.30 -0.91 -2.89; Ti -0.25 2.99 -1.41; Ti 2.18 2.53 0.12; Ti -0.24 3.02 1.65"}, "the highest saddle, in r²SCAN": {"on a hop in which": "an atom of Ti moves 3.07 Å", "guest's nearest atoms' distances, Å": {"N": [2.52, 2.61], "Ti": [2.66, 2.67, 2.75, 2.91, 2.95, 2.95, 2.96, 2.97, 2.99, 3.04]}, "guest's moment, μB": 0.0, "relaxation volume, Å³": 3.3, "atoms around the guest (x y z from it, Å)": "N 0.92 1.87 1.41; N 1.02 1.83 -1.56; Ti -0.69 -2.04 1.56; Ti -0.68 -2.02 -1.60; Ti -0.50 2.67 -0.44; Ti 2.47 0.34 1.50; Ti 2.48 0.33 -1.55; Ti 1.96 -2.21 -0.03; Ti -0.03 0.75 2.86; Ti -2.51 0.34 -1.55; Ti -2.57 0.29 1.51; Ti -0.02 0.71 -2.95; N -1.50 -0.74 2.98; Ti 2.04 2.75 0.00; N -1.52 -3.10 -0.02; N -1.51 -0.74 -3.03; N 3.39 -0.71 -0.02"}, "path": {"about": "Energies here are r²SCAN's with the quicker settings, over form A, which is the lowest with the final ones. These hops can be repeated without end, and each round advances the guest by 3.02 Å along [0 0 1] on average.", "forms": {"A": {"energy, eV": 0.0, "form": "The guest is on a site of Ti, 0.59 Å from its centre. Empty or shared sites: N (1.6 Å from the guest), Ti (2.4 Å from the guest). An atom of N (3.7 Å from the guest) lies off the sites, 1.93 Å from an atom of Ti."}, "B": {"energy, eV": 0.74, "form": "The guest is on a site of Ti, 0.42 Å from its centre. Empty or shared sites: N (1.7 Å from the guest), Ti (3.8 Å from the guest). An atom of N (3.7 Å from the guest) lies off the sites, 2.01 Å from an atom of Ti."}, "C": {"energy, eV": 0.65, "form": "The guest is on a site of Ti, 0.67 Å from its centre. Empty site: Ti (2.4 Å from the guest)."}, "D": {"energy, eV": 0.68, "form": "The guest is on a site of Ti, 0.67 Å from its centre. Empty site: Ti (2.4 Å from the guest)."}, "E": {"energy, eV": 0.46, "form": "The guest is on a site of Ti, 0.34 Å from its centre. Empty or shared sites: N (1.7 Å from the guest), Ti (3.1 Å from the guest). An atom of N (3.8 Å from the guest) lies off the sites, 1.94 Å from an atom of Ti."}}, "hops": [{"from": "A", "to": "B", "in which": "an atom of Ti moves 2.94 Å", "top, eV": 2.11}, {"from": "B", "to": "A", "in which": "an atom of Ti moves 2.94 Å", "top, eV": 2.11}, {"from": "A", "to": "C", "in which": "an atom of N moves 2.07 Å", "top, eV": 1.48}, {"from": "C", "to": "D", "in which": "the guest moves 1.82 Å", "top, eV": 0.79}, {"from": "D", "to": "E", "in which": "an atom of N moves 2.21 Å", "top, eV": 2.39}, {"from": "E", "to": "E", "in which": "an atom of Ti moves 3.07 Å", "top, eV": 2.41}, {"from": "E", "to": "D", "in which": "an atom of N moves 2.21 Å", "top, eV": 2.39}, {"from": "D", "to": "C", "in which": "the guest moves 1.82 Å", "top, eV": 0.79}, {"from": "C", "to": "A", "in which": "an atom of N moves 2.07 Å", "top, eV": 1.48}]}, "notes_on_the_results": {"doubts": ["The host's atoms are arranged otherwise in the lowest pair than round the lone vacancy. The other methods take r²SCAN's choice for each, which may itself make their binding energies differ."]}, "run_times": ["r²SCAN relaxation of the perfect supercell, in our DFT code (96 atoms): 59 s on 16 vCPUs (AMD EPYC).", "r²SCAN single points at the full cutoff, on the fine mesh with a search for lower electronic states, and on the coarse mesh, in our DFT code, 2 runs (95 to 96 atoms): 547 to 1,086 s each on 16 vCPUs (AMD EPYC, Intel Xeon).", "single points in PBEsol, RPBE, optB86b-vdW, in our DFT code, 2 runs (95 to 96 atoms): 85 to 91 s each on 8 vCPUs (AMD EPYC).", "relaxations of a reference crystal or molecule in each functional, in our DFT code, 8 runs (2 to 6 atoms): 7 to 43 s each on 8 vCPUs (AMD EPYC).", "a search for forms and paths with the learned potential PET-MAD-S 1.6, which only proposes structures (95 atoms): 867 s on 8 vCPUs (Intel Xeon).", "a stretch of the search for the lowest path, which is many r²SCAN relaxations and elastic bands, in our DFT code (95 atoms): 278 s on one H100.", "r²SCAN single points at the full cutoff, on the fine mesh with a search for lower electronic states, and on the coarse mesh, in our DFT code, 10 runs (95 to 96 atoms): 30 to 61 s each on one H100.", "single points in PBEsol, RPBE, optB86b-vdW, in our DFT code, 2 runs (95 to 96 atoms): 13 to 56 s each on one H100.", "a search for single sites' forms with the learned potential PET-MAD-S 1.6, which only proposes structures, 2 runs (95 to 96 atoms): 83 to 418 s each on 4 vCPUs (AMD EPYC).", "r²SCAN relaxations of one site, in our DFT code, 2 runs (95 to 96 atoms): 86 to 261 s each on 8 vCPUs (AMD EPYC, AMD EPYC 9755)."]}